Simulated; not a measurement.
{"film": "amorphous In–Zn oxide (In:Zn = 1:1)", "defect": "one added H", "method": "Plane-wave PAW DFT in VASP 6.6.1, with the potentials In_d, Ga_d_GW, Zn, O and H, at 450 eV, in a periodic amorphous cell of about 72 metal atoms, made self-consistent at the one k-point (¼, ¼, ¼). Each run begins with a rough one in PBEsol, which in a charged cell gives a BRMIX warning, as it starts from neutral atoms. Every run is a single point at a structure that r²SCAN relaxed in our DFT code, in a cell that a learned potential had quenched. A defect's structure is a minimum from a search about one site. It needn't be the lowest there, nor its charge the stable one. The cell has one defect for about 100 O, and a uniform background cancels any charge. Its O are matched to the perfect film's by the least movement, which also names any vacant site, and a distance from the defect is from the nearest of that site and its H. r²SCAN and LAK are meta-GGAs, and HSE06 is a screened hybrid. A shift is a core electron's binding energy, as XPS sees it, less its element's mean in the perfect cell. An initial-state shift has no hole, and is that of the depth of r²SCAN's 1s level, for the metals too. A shift with the hole comes from the cost in total energy of taking an electron from one atom's O 1s, In 3d, Ga 2p or Zn 2p shell and out of the cell, while the valence electrons relax, without spin, and the atoms and the other core electrons are held. That cost less the 1s level's depth is set against its mean over eight O, or two atoms of that metal, drawn at random from the perfect cell, and the difference is added to the initial-state shift. A defect's cell is aligned with the perfect one on the levels of the half of the atoms that lie furthest from the defect. The atoms described are any hydroxyl's O, the nearest metal to any H on metal and, where electrons are trapped, the nearby metal or pair of metals whose spheres gain most s electrons in r²SCAN. Beside an H, those must also match the metals that hold the electrons in our DFT code. If that leaves no O or no metal, the most changed one is added, which is that within 4 Å whose 1s level the defect moves most, up or down. In, Ga and Zn count as bonded to O within 2.65, 2.35 and 2.5 Å, and to H within 2.45, 2.2 and 2.25, and H to O within 1.3.", "film's_making": "The film is modelled by 7 cubic, periodic and stoichiometric cells of 162 atoms, with no surface and no hydrogen of their own. A learned potential cooled each from a melt, at 10 K/ps from 1,900 to 700 K, at no pressure. 5 more of this film's cells were dropped for beginning to crystallise. r²SCAN relaxed the cells to zero pressure, though a cube keeps a shear stress of about 1 GPa, and aged them: it put a vacancy (neutral, and +2) or a proton at each O, or a hydride beside each metal atom, relaxed, undid that and relaxed again, and kept any form that was over 0.04 eV lower with no O–O or metal–metal bond. A wider search can still find lower ones. A sputtered or ALD film isn't made so, and its structure may differ.", "known_errors": "An initial-state shift can have the wrong sign beside a defect: in our first 450 or so defects, r²SCAN's hole added 0.4 to 1.0 eV at a hydroxyl, and took 0.3 to 1.0 eV from a metal with trapped electrons, 0.2 ± 0.1 from a hydride's metal and 0.1 ± 0.2 from an O beside a vacancy. Beside a charged defect that was alone, with no free carriers, the shifts would be roughly 0.2 eV higher for each positive charge and lower for each negative one, which can be 100% of them, and that isn't added. The few drawn atoms leave the zero of the shifts with a hole unsure by about 0.04 eV, or 8% of a shift of 0.5 eV. In five defects' cells, a cutoff of 600 eV or four k-points moved r²SCAN's shifts by at most 0.01 eV, or 2% of their mean size. Between gases, such shifts were within about 5% of those of PySCF with all electrons, though each metal had only two or three gases. No larger cell was tried, and no second code has repeated a film.", "lab_check": "Against hydroxyls' measured O 1s shifts in eight crystalline hydroxides and oxyhydroxides, r²SCAN's were 14% (0.16 eV) off on average, mostly too small, which passes our bar of 25%. LAK's and HSE06's were 12% off. In amorphous InGaZnO₄, ZnGa₂O₄ and ZnAl₂O₄, seven separations of O 1s from a metal's line, less the same in that metal's own oxide, were 92% (0.23 eV) off in r²SCAN, which misses that bar, though the sources themselves scatter by 0.1 to 0.3 eV. The shifts of metal–metal bonds in GaSe and InSe had the right sign and were 33% too small, but are too few for a test. No shift at a vacancy or a hydride was checked.", "series": "XPS shifts: added H atoms in amorphous In–Zn oxide (In:Zn = 1:1)", "cell": {"name": "cell 3, site 139", "atoms_with_no_defect": "In36 Zn36 O90", "side_Å": 12.68, "film's_density_g/cm³": 6.32}, "charge": "+1", "hydrogen_is": "a hydroxyl", "atoms_within_4_Å_of_the_defect_or_described_below,_by_their_numbers_in_this_cell,_xyz_in_Å": "H 162: 0.00 0.00 0.00; O 129: 0.25 0.70 -0.73; O 134: -0.31 -1.11 0.88; Zn 44: -1.90 -0.19 1.42; In 0: 2.18 -0.02 -1.23; O 112: -1.28 1.66 1.47; Zn 37: -0.83 -2.48 -0.31; In 31: -0.98 0.25 -2.45; Zn 39: 1.29 -1.48 1.87; Zn 58: -1.38 2.49 -0.31; O 146: 2.72 -1.27 0.40; O 136: -1.39 -1.82 -2.18; In 18: 0.59 2.12 2.27; O 92: 2.31 1.94 1.21; O 117: -2.52 1.38 -1.53; O 88: 0.93 -0.18 -3.18; O 157: 1.26 0.04 3.23; O 139: 0.86 -3.28 -0.96; O 131: 0.21 3.63 -0.50; O 141: -3.55 -0.82 0.63; In 35: 0.65 -2.41 -2.90; Zn 46: 2.19 3.18 -0.26; O 144: 3.10 1.84 -1.53; O 91: -2.12 -0.38 3.30", "about_this_form": ["The film doesn't go back once this defect is undone, so its changes include a lasting rearrangement."], "atoms": [{"line": "O 1s of atom 129", "is": "a hydroxyl's O", "neighbours_(and_how_many_O_each_metal_has)": "In at 2.12 Å (5 O), In at 2.16 Å (5 O), Zn at 2.46 Å (5 O); H at 1.040 Å", "from_the_defect_Å": 1.04, "in_the_perfect_film": "In at 2.07 Å (5 O), In at 2.09 Å (5 O), Zn at 2.27 Å (5 O)", "moved_from_there_Å": 0.53, "initial-state_shift_in_r²SCAN_eV": 0.25, "of_which_the_change_from_the_perfect_film_eV": 0.78, "shift_with_the_hole_eV": {"r²SCAN": 0.69, "LAK": 0.8, "HSE06": 0.71}}, {"line": "In 3d of atom 31", "is": "the most changed metal within 4 Å", "neighbours": "O at 2.08, 2.09, 2.11, 2.13 and 2.16 Å; nearest metal Zn at 3.12 Å", "from_the_defect_Å": 2.65, "in_the_perfect_film": "O at 2.09, 2.09, 2.11, 2.12 and 2.16 Å; nearest metal Zn at 3.08 Å", "moved_from_there_Å": 0.13, "initial-state_shift_in_r²SCAN_eV": 0.06, "of_which_the_change_from_the_perfect_film_eV": 0.3, "shift_with_the_hole_eV": {"r²SCAN": 0.2, "LAK": 0.16, "HSE06": 0.19}}], "other_atoms_within_4_Å": {"columns": "the atom (and its neighbours), its distance from the defect in Å, its initial-state shift in r²SCAN, and the change in that from the perfect film, in eV", "rows": ["O 134 (Zn3, was Zn4) 1.45 -0.43 -0.18", "Zn 44 (4 O, was 5 O) 2.38 -0.52 -0.24", "In 0 (5 O) 2.51 0.50 0.19", "O 112 (InZn3) 2.56 0.01 0.08", "Zn 37 (4 O) 2.64 -0.20 -0.14", "Zn 39 (4 O) 2.71 -0.38 -0.12", "Zn 58 (5 O, was 4 O) 2.87 -0.14 0.07", "O 146 (In3Zn) 3.03 0.20 -0.11", "O 136 (In3Zn) 3.16 0.57 0.09", "In 18 (5 O) 3.16 -0.27 0.08", "O 92 (In2Zn) 3.24 -0.09 0.01", "O 117 (InZn3) 3.26 0.43 0.26", "O 88 (In4) 3.32 -0.06 0.10", "O 157 (In2Zn2) 3.47 -0.15 0.06", "O 139 (In3Zn) 3.52 -0.10 -0.05", "O 131 (Zn4) 3.68 0.37 0.04", "O 141 (In2Zn2) 3.70 0.19 0.20", "In 35 (6 O) 3.83 -0.03 -0.07", "Zn 46 (4 O) 3.87 0.01 -0.05", "O 144 (In3Zn) 3.91 0.53 -0.01", "O 91 (InZn3, was InZn4) 3.95 -0.29 0.07"]}, "initial-state_shifts_in_r²SCAN_of_the_cell's_89_O_other_than_a_hydroxyl's": {"mean_change_from_the_perfect_film_of_the_13_within_4_Å_eV": 0.04, "greatest_eV": {"here": 0.73, "at_the_same_sites_in_the_perfect_film": 0.83}, "number_over_+0.8_eV": {"here": 0, "at_the_same_sites_in_the_perfect_film": 1}}, "rough_addition_to_the_shifts_beside_the_defect_if_it_were_alone,_with_no_background_or_free_carriers,_as_a_point_charge_in_the_film's_calculated_static_permittivity_eV": 0.18, "mean_seconds_for_one_hole_on_16_vCPUs,_with_the_last_two_starting_from_r²SCAN's_orbitals": {"the start in PBEsol": 336, "r²SCAN": 482, "LAK": 573, "HSE06": 2954}, "run_times": ["r²SCAN ground state, with core levels and field gradients, in VASP, 2 runs (162 to 163 atoms): 647 to 672 s each on 16 vCPUs (AMD EPYC).", "single points with a core hole in r²SCAN, then LAK, then HSE06, in VASP, 2 runs (163 atoms): 4,249 to 4,446 s each on 16 vCPUs (AMD EPYC).", "LAK ground state, with core levels and field gradients, in VASP (163 atoms): 950 s on 16 vCPUs (AMD EPYC).", "HSE06 ground state, with core levels and field gradients, in VASP (163 atoms): 3,497 s on 16 vCPUs (AMD EPYC)."]}